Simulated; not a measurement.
{"formula": "RhSe2", "space_group": "Pnma", "property": "relaxed structure and formation energy", "method": {"name": "r²SCAN", "program": "dft", "known_error": "On compounds other than oxides and halides in our tests, it missed measured formation enthalpies by 0.06 eV per atom and volumes by 1.6% on average. Its competing phases and elements may have used any of our builds. Put on one zero, their energies agreed within 0.13 meV per atom in nine of ten, but about one magnetic run in fifty ended in another state."}, "notes": ["A learned potential took the relaxation's first steps, and DFT finished it. No distortion of lower symmetry was looked for, except any that an order of spins or orbitals brings, so the crystal may be unstable against one.", "The hull is built from a list of measured and predicted phases of these elements, in the same method. Most of those were relaxed by a learned potential and then loosely by DFT, which in a few left the potential's cell as it was.", "In our tests the cohesive energies of 22 transition metals missed by 0.4 eV per atom on average, and a compound carries its elements' errors in proportion.", "The states at the Fermi level are averaged over about 0.1 eV.", "A label such as Rh1 counts that element's sites, in the structure's order.", "The formation energy is relative to fcc Rh and trigonal Se."], "values": {"formation_energy_eV_per_atom": -0.517, "energy_above_hull_meV_per_atom": 0, "cohesive_energy_eV_per_atom": 4.02, "band_gap_eV": 0.0, "states_at_fermi_level_per_eV_per_atom": 0.16, "unenhanced_sommerfeld_coefficient_mJ_per_K2_per_mol_of_atoms": 0.37, "density_g_per_cm3": 7.34, "volume_Å3_per_atom": 19.66, "magnetic_order": "none", "dimensions_of_bonding": 3, "is_polar": false, "nearest_neighbours_Å": {"Rh–Se": 2.43}, "neighbours": {"Rh1": "6 Se (3 at 2.47, 1 at 2.50 and 2 at 2.52 Å) [RhSe₆ octahedron, angles 82 to 98°]", "Rh2": "6 Se at 2.43 to 2.52 Å [RhSe₆ octahedron, angles 83 to 98°]", "Se1": "3 Rh (1 at 2.47 and 2 at 2.50 Å)", "Se2": "3 Rh (1 at 2.43 and 2 at 2.47 Å) and 1 Se at 2.52 Å", "Se3": "3 Rh (2 at 2.47 and 1 at 2.52 Å) and 1 Se at 2.52 Å", "Se4": "3 Rh (1 at 2.50 and 2 at 2.52 Å)"}, "shortest_distances_of_other_pairs_Å": {"Rh–Rh": 3.73}, "lowest_mixture_of_other_formulas": [{"formula": "Rh3Se8", "space_group": "R-3", "share_of_atoms": 0.524, "formation_energy_eV_per_atom": -0.457, "structure_is_from": "the Materials Project"}, {"formula": "Rh2Se3", "space_group": "Pbcn", "share_of_atoms": 0.476, "formation_energy_eV_per_atom": -0.512, "structure_is_from": "the Materials Project"}], "energy_above_that_mixture_meV_per_atom": -34}, "measured": ["Measured on RhSe2 (pyrite, Pa-3): density 8.03 g/cm³ (powder, experimental density).", "Measured on RhSe2 (pyrite, Pa-3): density 8.012 g/cm³ (powder, X-ray density).", "Measured: optical gap 0.6 eV (IrSe2 structure, polycrystal, n-type).", "Measured on RhSe2 (Pa-3): volume 17.84 Å³/atom (diffraction)."], "structure": {"cell": {"a": 21.113, "b": 3.729, "c": 5.994}, "sites": [["Rh", "4c", 0.0756, 0.25, 0.0743], ["Rh", "4c", 0.3052, 0.25, 0.0556], ["Se", "4c", 0.1215, 0.25, 0.4525], ["Se", "4c", 0.2634, 0.25, 0.6788], ["Se", "4c", 0.3597, 0.25, 0.4298], ["Se", "4c", 0.4926, 0.25, 0.7236]], "relaxed_in": "r²SCAN", "before_relaxation": {"source": "a calculated one from the Materials Project", "space_group": "Pnma", "cell": {"a": 21.103, "b": 3.729, "c": 5.995}, "sites": [["Rh", "4c", 0.0755, 0.25, 0.0746], ["Rh", "4c", 0.3053, 0.25, 0.0562], ["Se", "4c", 0.1214, 0.25, 0.4528], ["Se", "4c", 0.2633, 0.25, 0.6793], ["Se", "4c", 0.3597, 0.25, 0.4303], ["Se", "4c", 0.4927, 0.25, 0.7238]]}}, "notes_on_the_results": {"notes": ["Through its 6 Se, Rh1 shares edges with 4 Rh, and corners with 4 Rh (Rh–Se–Rh 118 to 124°). Through its 6 Se, Rh2 shares edges with 2 Rh, and corners with 8 Rh (Rh–Se–Rh 118 to 124°).", "Another structure of this formula, one from the Materials Project in space group Pa-3, lies 62 meV per atom above the crystal.", "The relaxed crystal is itself among the listed phases, one from the Materials Project, and the Materials Project or the COD lists a sample in its space group.", "No lower state came from starting with parallel spins."]}, "run_times": {"relaxation_and_ground_state": ["r²SCAN single point, 5 runs (24 atoms): from 24 s (20 k-points, spin-polarised) to 99 s (80 k-points, spin-polarised, light settings) on 4 vCPUs, summing to 4.9 min.", "r²SCAN relaxation (24 atoms, 80 k-points, 7 steps): 65 s on 4 vCPUs (AMD EPYC 9R45).", "r²SCAN single point with band energies (24 atoms, 96 k-points, bands at 117 k-points): 4 s on one H100 GPU.", "Together these used 24 vCPU-minutes and 4 s of an H100."]}}